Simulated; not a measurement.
{"formula": "BiRuO4", "space_group": "Pc", "property": "altermagnetism and spin splitting", "method": {"name": "r²SCAN", "program": "dft", "known_error": "Its classing of a given order agreed with a second analysis for all 137 antiferromagnets in our tests, so it is as sure as the calculated order and structure."}, "notes": ["These values belong to the calculated collinear order, which may well not be the real one, and another order would have others.", "In the calculated order, spins are opposed in all of the Ru–Ru pairs at 3.66 Å and in none at 3.79 Å. The real crystal's pattern can be another.", "The values leave out spin–orbit coupling.", "The remaining notes are on the crystal's structure and ground state.", "The magnetic orders were compared without spin–orbit coupling, which is strong on Ru, and can change which is lowest.", "r²SCAN can choose the wrong magnetic order, or give one to a crystal that really has none."], "caution": "The crystal's structure or ground state is in some doubt; see the notes after the results.", "structure": {"cell": {"a": 5.62, "b": 5.041, "c": 5.48, "beta": 102.64}, "sites": [["Bi", "2a", 0, 0.2203, 0], ["Ru", "2a", 0.4459, 0.2597, 0.5354], ["O", "2a", 0.1081, 0.3727, 0.4154], ["O", "2a", 0.3057, 0.0336, 0.7803], ["O", "2a", 0.5471, 0.4771, 0.2892], ["O", "2a", 0.7439, 0.083, 0.6356]], "relaxed_in": "r²SCAN", "starting_structure": "a calculated one from the Alexandria database"}, "values": {"is_altermagnet": false, "largest_spin_moment_within_a_sphere_μB": 1.2, "best_other_order_less_best_altermagnet_meV_per_magnetic_atom": -26}, "ground_state": {"method": "r²SCAN", "program": "dft", "energy_above_hull_meV_per_atom": 67, "magnetic_order": "antiferromagnetic"}, "notes_on_the_results": {"notes": ["It isn't an altermagnet, since a translation takes one spin's atoms to the other's, which makes the two spins' bands the same at every k-point. Of the orders that were searched, the best altermagnet lies 26 meV per Ru higher. That compares the best order of each sort on the structure and k-points of the search's rougher runs, and so leaves out what each gains by relaxing.", "The remaining notes are on the crystal's structure and ground state.", "The crystal's relaxation began in space group P2_1/c with 12 atoms in the primitive cell, and didn't keep that symmetry.", "The crystal lies 67 meV per atom above another structure of this formula, one from Alexandria in space group P2_1/c.", "The pattern of the opposed spins is in doubt, since the order that was lowest in rougher runs seems to lack a change of structure by which the ground state gained.", "Without a U, the gap in r²SCAN of a compound with moments on an open d shell can be several times too narrow."]}}